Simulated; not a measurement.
{"formula": "BiCrIrO6", "space_group": "P4_2nm", "property": "plasma frequency and Fermi velocity", "method": {"name": "r²SCAN+U (U = 1 eV on Cr)", "program": "The DFT code and BoltzTraP2 26.3.1", "known_error": "In our tests on 28 metals, its plasma frequencies missed the measured ones by 13% in the median and were mostly too high, most of all in the magnets Fe and FeSn, at 1.7 and 2.6 times the measured."}, "notes": ["BoltzTraP2 interpolated the bands from 252 irreducible k-points. The sums over the Fermi surface are at 300 K, without spin–orbit coupling. The plasma frequency is Drude's, unscreened. All electrons are taken to have one mean free path λ, which isn't calculated. Correlations that make electrons heavier are left out.", "These figures depend on the U, and this method can leave a real Mott insulator metallic.", "These are the figures of the magnetic order that is given, and can change much with that order.", "The remaining notes are on the crystal's structure and ground state.", "The magnetic orders were compared without spin–orbit coupling, which is strong on Ir, and can change which is lowest.", "r²SCAN+U can choose the wrong magnetic order, or give one to a crystal that really has none."], "caution": "Some of these results are doubtful; see the notes after them.", "structure": {"cell": {"a": 4.664, "c": 9.565}, "sites": [["Bi", "2a", 0, 0, 0], ["Cr", "2a", 0, 0, 0.3324], ["Ir", "2a", 0, 0, 0.6674], ["O", "4c", 0.1778, 0.1778, 0.498], ["O", "4c", 0.1986, 0.1986, 0.8223], ["O", "4c", 0.2035, 0.2035, 0.1775]], "relaxed_in": "r²SCAN+U (U = 1 eV on Cr)", "starting_structure": "a calculated one from the Alexandria database"}, "values": {"plasma_frequency_eV": 0.98, "rms_fermi_velocity_1e5_m_per_s": 2.23, "resistivity_times_mean_free_path_1e-16_ohm_m2": 132, "lowest_plasma_frequency_eV": 0.8, "highest_plasma_frequency_eV": 1.05, "resistivity_times_mean_free_path_along_best_axis_1e-16_ohm_m2": 108, "resistivity_times_mean_free_path_along_worst_axis_1e-16_ohm_m2": 244, "spin_polarisation_of_current_percent": -19}, "ground_state": {"method": "r²SCAN+U", "program": "dft", "energy_above_hull_meV_per_atom": 101, "magnetic_order": "ferrimagnetic"}, "notes_on_the_results": {"notes": ["The plasma frequency is 1.05 eV in the ab plane and 0.80 along c, with a root mean square of 0.98.", "The resistivity times λ is 108 × 10⁻¹⁶ Ω m² in the ab plane and 244 along c, with a harmonic mean of 132.", "The mean plasma frequency is 0.62 eV for the majority spin and 0.75 eV for the minority spin, which add in squares. In these sums the two spins have 0.07 and 0.02 states per eV and atom, with root-mean-square velocities of 1.61 and 3.63 × 10⁵ m/s. With one relaxation time, the current's spin polarisation is 19%, in favour of the minority spin.", "In this method it has few carriers, whose number rests on a slight overlap of the bands, so these figures are only rough.", "The remaining notes are on the crystal's structure and ground state.", "The crystal comes out as a metal with its U, which suits insulators: a U favours moments, and an order of charges or orbitals that would open a gap can be missed."]}, "run_times": {"this_property": ["r²SCAN+U single point with band energies, 5 runs (18 atoms, 486 k-points, spin-polarised): from 32 s (bands at 50 k-points) to 94 s (bands at 320 k-points) on 16 vCPUs (AMD EPYC), summing to 5.4 min.", "BoltzTraP2, band interpolation and Boltzmann transport, 3 runs (18 atoms, 10 bands): from 3 s (50 irreducible k-points) to 4 s (252 irreducible k-points) on 4 vCPUs (AMD EPYC), summing to 10 s.", "Together these used 87 vCPU-minutes."]}}